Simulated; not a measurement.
{"formula": "ZrNbO4F", "space_group": "P222_1", "property": "Seebeck coefficient against doping and temperature", "of": {"carriers": "electrons"}, "method": {"name": "Boltzmann equation at a constant relaxation time, on HSE06's bands with spin–orbit coupling, as our own script fitted them to its levels and r²SCAN's", "program": "The DFT code and BoltzTraP2 26.3.1", "known_error": "In our only tests with gaps over 1 eV in r²SCAN, on three oxides and TiCoSb, whose gaps reach 2.2 eV, it fell short of all 14 measured coefficients, typically by a third."}, "notes": ["BoltzTraP2 interpolated the bands from 201 k-points that symmetry leaves distinct, and misses further points near the edges by about 1 meV.", "Each mass is that of one parabolic band with as many electrons and the same conductivity or Seebeck coefficient.", "The values without an axis are for grains of all orientations side by side.", "While one sign of carrier conducts, the coefficient depends on how the relaxation time changes with energy, and not on its length. The second set of values has scattering in proportion to the density of states, which in doped crystals missed measurements by more, nearly always falling short, and sometimes had the wrong sign.", "Doping only moves the Fermi level in the static crystal's bands, which is crude at 10²¹ per cm³. Phonon drag and polarons are left out, and whether the crystal can be so doped or so heated isn't calculated.", "The remaining notes are on the crystal's structure and ground state.", "In a wide-gap oxide of Ti, V, Nb, Ta, Mo or W, the gap in r²SCAN is typically 0 to 15% below the measured edge of absorption, by our tests."], "caution": "Some of these results are doubtful; see the notes after them.", "structure": {"cell": {"a": 4.147, "b": 6.215, "c": 7.241}, "sites": [["Zr", "2c", 0, 0.4548, 0.25], ["Nb", "2a", 0.9051, 0, 0], ["O", "2a", 0.4809, 0, 0], ["O", "2c", 0, 0.1103, 0.25], ["O", "4e", 0.0151, 0.3097, 0.5554], ["F", "2d", 0.5, 0.4361, 0.25]], "relaxed_in": "r²SCAN", "starting_structure": "a calculated one, made by putting other elements into a structure from the Materials Project or the Crystallography Open Database and relaxing it with the learned potential PET-OMat"}, "values": {"net_doping_per_cm3": [1e+18, 1e+19, 1e+20, 1e+21], "seebeck_coefficient_microvolt_per_K": {"300 K": [-660, -462, -267, -98], "600 K": [-746, -547, -350, -164], "900 K": [-796, -597, -400, -208]}, "seebeck_coefficient_with_scattering_by_density_of_states_microvolt_per_K": {"300 K": [-596, -399, -213, -63], "600 K": [-690, -492, -296, -113], "900 K": [-740, -542, -344, -154]}, "seebeck_coefficient_by_axis_microvolt_per_K": {"a": {"300 K": [-695, -499, -318, -189], "600 K": [-849, -651, -453, -255], "900 K": [-888, -690, -492, -291]}, "b": {"300 K": [-664, -466, -270, -90], "600 K": [-732, -534, -336, -143], "900 K": [-776, -578, -380, -186]}, "c": {"300 K": [-656, -458, -263, -92], "600 K": [-738, -540, -342, -156], "900 K": [-784, -586, -388, -195]}}, "conductivity_over_relaxation_time_1e18_per_ohm_m_s": {"300 K": [0.015, 0.15, 1.5, 13], "600 K": [0.013, 0.13, 1.3, 12], "900 K": [0.011, 0.11, 1.1, 10]}, "conductivity_over_relaxation_time_by_axis_1e18_per_ohm_m_s": {"a": {"300 K": [0.0019, 0.019, 0.19, 2.7], "600 K": [0.0032, 0.032, 0.33, 4.1], "900 K": [0.0044, 0.044, 0.44, 4.9]}, "b": {"300 K": [0.012, 0.12, 1.2, 11], "600 K": [0.011, 0.11, 1.0, 9.2], "900 K": [0.0083, 0.083, 0.82, 7.3]}, "c": {"300 K": [0.03, 0.3, 3.0, 26], "600 K": [0.025, 0.25, 2.5, 22], "900 K": [0.021, 0.21, 2.0, 19]}}, "fermi_level_above_the_conduction_band_bottom_eV": {"300 K": [-0.13, -0.07, -0.01, 0.09], "600 K": [-0.32, -0.2, -0.08, 0.06], "900 K": [-0.54, -0.36, -0.18, 0.02]}, "conductivity_mass_in_electron_masses": {"300 K": [1.9, 1.9, 1.9, 2.1], "600 K": [2.2, 2.2, 2.2, 2.4], "900 K": [2.5, 2.5, 2.6, 2.7]}, "seebeck_mass_in_electron_masses": {"300 K": [3.6, 3.6, 3.6, 3.5], "600 K": [3.5, 3.5, 3.5, 3.5], "900 K": [3.5, 3.5, 3.5, 3.4]}, "highest_power_factor_over_relaxation_time_1e10_W_per_m_K2_s": {"300 K": 14, "600 K": 32, "900 K": 45}, "doping_at_that_power_factor_per_cm3": {"300 K": 4e+20, "600 K": 1e+21, "900 K": 1e+21}, "seebeck_coefficient_at_that_power_factor_microvolt_per_K": {"300 K": -153, "600 K": -164, "900 K": -208}, "gap_of_these_bands_eV": 4.69}, "ground_state": {"method": "r²SCAN", "program": "dft", "energy_above_hull_meV_per_atom": 37, "magnetic_order": "none"}, "notes_on_the_results": {"notes": ["The bands are r²SCAN's, corrected by a fit to HSE06's own levels at 40 k-points. Near the edges the fit misses a point that is left out of it by about 6 meV, on average.", "The bands have a gap of 4.69 eV, against a gap of 3.58 eV in r²SCAN with spin–orbit coupling.", "Within 0.3 eV of their bottom, the conduction bands have minima at Γ (one valley), at Γ (one valley, 0.10 eV higher) and at the zone-boundary point k = (0, 0.5, 0.5) (one valley, in one spin–orbit branch, 0.24 eV higher). Here k is in the reciprocal axes of the conventional cell. Valleys with a barrier of under 15 meV between them count as one. Where the coupling parts the spins, a valley that is named for a point may lie beside it.", "The highest power factor is sought among the dopings of 10¹⁷ to 10²¹ per cm³ that give the coefficient the carriers' own sign, and leave the Fermi level within 0.5 eV of the gap. At 600 and 900 K it is still rising at one of those limits."]}, "run_times": {"this_property": ["r²SCAN+SOC single point with band energies, 6 runs (14 atoms, 48 k-points): from 9 s (bands at 10 k-points) to 41 s (bands at 75 k-points) on 16 vCPUs, summing to 2.0 min.", "Gaussian-process model of a hybrid's correction to the bands, 3 runs: 1 to 2 s each on 4 vCPUs (Intel Xeon), summing to 5 s.", "HSE06+SOC single point with band energies, 2 runs (14 atoms, 24 k-points, light settings): 77 s (bands at 12 k-points) and 4.9 min (bands at 18 k-points) on 16 vCPUs.", "BoltzTraP2, band interpolation and Boltzmann transport (14 atoms, 26 bands, 201 irreducible k-points): 8 s on 4 vCPUs (Intel Xeon).", "BoltzTraP2, band interpolation and search for valleys (14 atoms, 26 bands, 201 irreducible k-points): 3 s on 4 vCPUs (Intel Xeon).", "Together these used 2.2 vCPU-hours."]}}